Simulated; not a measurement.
{"formula": "BaSbO2At", "space_group": "Cmcm", "property": "relaxed structure and formation energy", "method": {"name": "r²SCAN+rVV10", "program": "our DFT code", "known_error": "On compounds with a large volume per atom in our tests, it missed measured formation enthalpies by 0.06 eV per atom and volumes by 1.7% on average."}, "notes": ["A learned potential took the relaxation's first steps, and DFT finished it. No distortion of lower symmetry was looked for, except any that an order of spins or orbitals brings, so the crystal may be unstable against one.", "The values with spin–orbit coupling rest on a further run, with no atom moved. All the others leave it out. In our tests on six compounds, our DFT code and VASP differed by 0.01 eV per atom on average in the coupling's effect on the formation energy.", "The hull is built from a list of measured and predicted phases of these elements, in the same method. Most of those were relaxed by a learned potential and then loosely by DFT, which in a few left the potential's cell as it was.", "Our list of phases has no other structure of this formula, so none was compared.", "Nearly all the compounds of At from which the hull is built are copies of like elements' compounds, so a missing competing phase is likelier than usual.", "Spin–orbit coupling, left out unless a result names it, is strong in At. In our r²SCAN tests it raised four astatides' formation energies by 0.2 eV per At atom, lowered KAtF₄'s by as much, and narrowed the astatides' gaps by up to 0.9 eV.", "Astatine has no stable isotope, so this crystal is radioactive.", "The gap in r²SCAN+rVV10 is typically 20 to 30% too narrow, by our tests.", "With spin–orbit coupling a gap in r²SCAN+rVV10 is usually too narrow, so it needn't be nearer the real one than the gap without."], "values": {"formation_energy_eV_per_atom": -2.017, "energy_above_hull_meV_per_atom": 0, "band_gap_eV": 2.84, "gap_is_direct": false, "least_direct_gap_eV": 2.98, "density_g_per_cm3": 6.64, "volume_Å3_per_atom": 25.07, "magnetic_order": "none", "formation_energy_with_spin_orbit_eV_per_atom": -1.966, "band_gap_with_spin_orbit_eV": 2.34, "least_direct_gap_with_spin_orbit_eV": 2.52, "dimensions_of_bonding": 3, "is_polar": false, "nearest_neighbours_Å": {"Sb–O": 2.11, "Ba–O": 2.71, "Ba–At": 3.55}, "neighbours": {"Ba": "4 O at 2.71 Å and 4 At (2 at 3.55 and 2 at 3.72 Å) [BaO₄At₄ square antiprism]", "Sb": "4 O at 2.11 Å [SbO₄, all to one side, with angles of 75, 84 and 130°]", "O": "2 Sb at 2.11 Å (105° apart) and 2 Ba at 2.71 Å", "At": "4 Ba (2 at 3.55 and 2 at 3.72 Å)"}, "shortest_distances_of_other_pairs_Å": {"Sb–Sb": 3.35, "Ba–Sb": 3.87}, "lowest_mixture_of_other_formulas": [{"formula": "BaSb2O6", "space_group": "P-31m", "share_of_atoms": 0.386, "formation_energy_eV_per_atom": -2.128, "structure_is_from": "the Materials Project"}, {"formula": "BaAt2", "space_group": "Pnma", "share_of_atoms": 0.3, "formation_energy_eV_per_atom": -1.819, "structure_is_by_analogy": true}, {"formula": "Ba2Sb2O5", "space_group": "Pnma", "share_of_atoms": 0.257, "formation_energy_eV_per_atom": -2.316, "structure_is_from": "the Materials Project"}, {"formula": "Sb", "share_of_atoms": 0.057}], "energy_above_that_mixture_meV_per_atom": -55}, "structure": {"cell": {"a": 6.074, "b": 14.594, "c": 5.657}, "sites": [["Ba", "4c", 0, 0.103, 0.25], ["Sb", "4c", 0, 0.4386, 0.25], ["O", "8e", 0.2886, 0, 0], ["At", "4c", 0, 0.7498, 0.25]], "relaxed_in": "r²SCAN+rVV10", "before_relaxation": {"source": "a guess, made by putting other elements into another crystal's structure, with its cell estimated from like compounds, by learned potentials and a fit to DFT's volumes", "space_group": "Cmcm", "cell": {"a": 6.086, "b": 14.608, "c": 5.663}, "sites": [["Ba", "4c", 0, 0.1, 0.25], ["Sb", "4c", 0, 0.4376, 0.25], ["O", "8e", 0.2901, 0, 0], ["At", "4c", 0, 0.7501, 0.25]]}}, "notes_on_the_results": {"notes": ["Through its 4 O, Ba shares edges with 2 Ba and 2 Sb, and corners with 4 Sb. Through its 4 O, Sb shares edges with 2 Ba and 2 Sb, and corners with 4 Ba. That count leaves out At.", "The formation energy is relative to bcc Ba, rhombohedral Sb, O₂ molecules and solid At₂ (a calculated form, as the solid has never been made).", "The relaxed crystal is itself among the listed phases, one built by analogy with a form of BaSbO₂I.", "No moments survive from a start with parallel spins.", "The band gap is indirect, from a point near k = (0.56, 0, 0) to a point near k = (0.27, 0, 0). At their nearest, the two edges' k-points lie 0.30 Å⁻¹ apart. The least direct gap lies at a point near k = (0.4, 0, 0). Here k is in the reciprocal axes of the conventional cell."]}, "run_times": {"relaxation_and_ground_state": ["The learned potential PET-MAD, first guess at the structure, which DFT may not use (10 atoms): 13 s on 4 vCPUs (Intel Xeon).", "Our DFT code, r²SCAN+rVV10 single point, 3 runs (10 atoms): from 22 s (36 k-points) to 53 s (36 k-points, spin-polarised) on 4 vCPUs (Intel Xeon), summing to 1.9 min.", "Our DFT code, r²SCAN+rVV10 relaxation (10 atoms, 36 k-points, 13 steps): 3.0 min on 4 vCPUs (Intel Xeon).", "Our DFT code, r²SCAN+rVV10 single point with band energies (10 atoms, 36 k-points, bands at 64 k-points): 16 s on 16 vCPUs (Intel Xeon).", "Our DFT code, r²SCAN+rVV10 single point with band energies, 2 runs (10 atoms, 36 k-points): 23 s (bands at 10 k-points) and 37 s (bands at 44 k-points) on 4 vCPUs (Intel Xeon).", "Our DFT code, r²SCAN+rVV10+SOC single point with band energies, 2 runs (10 atoms, 36 k-points): 48 s (bands at 12 k-points) and 8.1 min (with a search for the band edges over many further k-points) on 16 vCPUs (Intel Xeon).", "Together these used 2.8 vCPU-hours."]}}